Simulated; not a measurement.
{"formula": "Ca3InN3", "space_group": "Cmcm", "property": "elastic stiffness", "method": {"name": "r²SCAN, from the stresses under strains of about 1% with the atoms relaxed, at 0 K", "program": "dft", "known_error": "In our tests of r²SCAN on semiconductors and insulators without moments, the bulk modulus was typically 6% from the measured one (167 crystals), and the shear modulus 4%, mostly too high (57). The strained cells have tetrahedra with Blöchl's correction."}, "notes": ["The constants are the independent ones, in Voigt's notation, with x along a and y in the plane of a and b.", "The first three moduli are a polycrystal's, as Hill's means of Reuss's and Voigt's bounds, and they give the sound speeds and the Debye temperature. The hydrostatic bulk modulus is a single crystal's, in the limit of zero pressure. The minimum conductivity is Cahill's estimate of what vibrations alone would carry in the same solid fully disordered, at high temperature, and isn't the crystal's.", "An elastically stable crystal can still have unstable vibrations."], "caution": "The crystal's structure or ground state is in some doubt; see the notes after the results.", "structure": {"cell": {"a": 9.132, "b": 10.407, "c": 5.031}, "sites": [["Ca", "4c", 0, 0.1026, 0.25], ["Ca", "8g", 0.2464, 0.3791, 0.25], ["In", "4c", 0, 0.6707, 0.25], ["N", "4c", 0, 0.881, 0.25], ["N", "8g", 0.2227, 0.6233, 0.25]], "relaxed_in": "r²SCAN", "starting_structure": "a calculated one from the Open Quantum Materials Database"}, "values": {"bulk_modulus_GPa": 78.6, "shear_modulus_GPa": 46.7, "young_modulus_GPa": 117, "poisson_ratio": 0.25, "elastically_stable": true, "elastic_constants_GPa": {"C11": 157, "C12": 47.4, "C13": 55.0, "C22": 120, "C23": 38.2, "C33": 157, "C44": 46.4, "C55": 43.1, "C66": 47.2}, "density_g_per_cm3": 3.85, "hydrostatic_bulk_modulus_GPa": 77.6, "bulk_modulus_bounds_GPa": [77.6, 79.6], "shear_modulus_bounds_GPa": [46.5, 47.0], "universal_anisotropy_index": 0.07, "bulk_over_shear_modulus": 1.68, "young_moduli_along_x_y_z_GPa": [128, 103, 133], "linear_compressibilities_along_x_y_z_per_TPa": [3.27, 5.8, 3.82], "longitudinal_sound_speed_km_per_s": 6.05, "transverse_sound_speed_km_per_s": 3.48, "mean_sound_speed_km_per_s": 3.87, "debye_temperature_K": 447, "minimum_lattice_thermal_conductivity_W_per_m_K": 1.1}, "ground_state": {"method": "r²SCAN", "program": "dft", "energy_above_hull_meV_per_atom": 57, "magnetic_order": "none"}, "notes_on_the_results": {"notes": ["The remaining notes are on the crystal's structure and ground state.", "In r²SCAN, a gap as narrow as this crystal's is often half the real one, or less."]}, "run_times": {"this_property": ["r²SCAN relaxation in a fixed cell for the elastic constants, 6 runs (14 atoms, 1,400 k-points): from 23 s (4 steps) to 51 s (5 steps) on 16 vCPUs (AMD EPYC), summing to 4.1 min."]}}